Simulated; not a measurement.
{"formula": "Mg2GeSe4", "space_group": "Pnma", "property": "relaxed structure and ground state", "method": {"name": "vdW-DF3-opt2", "program": "VASP 6.6.1", "in_general": "The crystal is relaxed with density functional theory in VASP, a plane-wave PAW code, using vdW-DF3-opt2, a nonlocal van der Waals functional, with spin. DFT starts from a learned potential's guess (PET-MAD or PET-OMat) where that lies near the starting structure, and from the starting structure too where the guess goes far. A few collinear magnetic orders are tried wherever a moment survives, and the relaxation keeps the starting symmetry unless such an order lowers it. All this is at 0 K, for perfectly ordered crystals, without zero-point energy, spin–orbit coupling or a Hubbard U. VASP gives the energies, forces and stresses, and our own optimiser moves the atoms and the cell, with the stress corrected for the finite cutoff."}, "structure": {"cell": {"a": 13.476, "b": 7.845, "c": 6.349}, "sites": [["Mg", "4a", 0, 0, 0], ["Mg", "4c", 0.2303, 0.25, 0.4958], ["Ge", "4c", 0.4116, 0.25, 0.9111], ["Se", "4c", 0.0726, 0.25, 0.7504], ["Se", "4c", 0.4069, 0.25, 0.2823], ["Se", "8d", 0.1693, 0.5136, 0.2427]], "relaxed_in": "vdW-DF3-opt2", "starting_structure": "a calculated one from the Materials Project", "before_relaxation": {"space_group": "Pnma", "cell": {"a": 13.5, "b": 7.854, "c": 6.338}, "sites": [["Mg", "4a", 0, 0, 0], ["Mg", "4c", 0.2308, 0.25, 0.4973], ["Ge", "4c", 0.4114, 0.25, 0.9104], ["Se", "4c", 0.0708, 0.25, 0.7481], ["Se", "4c", 0.4071, 0.25, 0.2784], ["Se", "8d", 0.1681, 0.5156, 0.245]]}}, "values": {"volume_Å3_per_atom": 23.97, "density_g_per_cm3": 4.33, "formation_energy_eV_per_atom": -0.845, "band_gap_eV": 1.27, "least_direct_gap_eV": 1.42, "magnetic_order": "none"}, "notes_on_the_results": {"notes": ["Relaxed Mg₂GeSe₄: space group Pnma, 28 atoms in the primitive cell, 23.97 Å³ per atom, 4.33 g/cm³", "Neighbours: Mg1 has 6 Se (2 at 2.70, 2 at 2.71 and 2 at 2.75 Å) [MgSe₆ octahedron, angles 83 to 97°]. Mg2 has 6 Se at 2.67 to 2.78 Å [MgSe₆ octahedron, angles 82 to 98°]. Ge has 4 Se (1 at 2.36 and 3 at 2.40 Å) [GeSe₄ tetrahedron, angles 101 to 117°]. Se1 has 1 Ge at 2.40 Å and 3 Mg (1 at 2.67 and 2 at 2.70 Å). Se2 has 1 Ge at 2.36 Å and 3 Mg (2 at 2.71 and 1 at 2.74 Å). Se3 has 1 Ge at 2.40 Å and 3 Mg (2 at 2.75 and 1 at 2.78 Å). The shortest Mg–Ge distance is 3.48 Å and Mg–Mg 3.92 Å.", "Formation energy: −0.845 eV per atom, from hcp Mg (space group P6_3/mmc), Ge (space group Fd-3m) and trigonal Se (space group P3_121).", "Magnetism: no moments survive from a start with parallel spins.", "Band gap (vdW-DF3-opt2): 1.27 eV, indirect, from Γ to a point near k = (0, 0, 0.33). The least direct gap is 1.42 eV, at a point near k = (0, 0, 0.3). Here k is in the reciprocal axes of the conventional cell."]}, "run_times": {"this_calculation": ["The learned potential PET-MAD, first guess at the structure, which DFT may not use (28 atoms): 11 s on 4 vCPUs (Intel Xeon).", "VASP, vdW-DF3-opt2 single point, 2 runs (28 atoms): 86 s (8 k-points, spin-polarised, light settings) and 2.6 min (36 k-points) on 32 vCPUs (AMD EPYC).", "The learned potential PET-OMat, finite-difference Hessian to precondition DFT's relaxation (28 atoms): 9 s on 4 vCPUs (AMD EPYC).", "VASP, vdW-DF3-opt2 relaxation (28 atoms, 8 k-points, 4 steps): 4.2 min on 32 vCPUs (AMD EPYC).", "VASP, vdW-DF3-opt2 single point with band energies (28 atoms, 18 k-points, bands at 60 k-points): 8.3 min on 32 vCPUs (AMD EPYC).", "Together these used 8.9 vCPU-hours."]}}